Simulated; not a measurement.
{"property": "adsorption energy", "adsorbate": "CCTBA", "adsorbate_name": "dicobalt hexacarbonyl tert-butylacetylene", "adsorbate_formula": "C12H10Co2O6", "surface": "TiN(111), with a full layer of NH in the places of the next N", "series": ["Adsorption of CCTBA on NHx-ended nitrides, changing the nitride", "Adsorption of CCTBA on TiN(111), changing how the surface is ended"], "definition": "The energy of the slab with one adsorbate, less those of the relaxed clean slab and the free adsorbate, so that a negative one means binding. It has no zero-point, thermal or spin–orbit term.", "method": "Plane-wave PAW DFT, with a dipole correction and Gaussian smearing of 0.2 eV, extrapolated to none. r²SCAN+rVV10 relaxed the slabs at a cutoff of 570 eV with a shifted 2×2 mesh, and their energies are single points with a shifted 3×3 mesh. rev-vdW-DF2 and vdW-DF2 each relaxed the lowest structure and its references again, with no search of its own (so a looser form may be lower in it) and with the slab scaled to its own lattice, at 510 eV (570 for vdW-DF2). The free adsorbate is in a box, at Γ with 0.01 eV of smearing, relaxed from a conformer that the learned potential OrbMol chose. The DFT code's cutoffs are the middle of a smooth edge, and its single points have its search for lower electronic states. Its runs with the adsorbate are spin-polarised, with a free moment.", "slab": "The slab was cut from the bulk crystal, with 7 atomic layers, of which 4 are Ti. The lowest 3 are held at the bulk's places. A held layer of O covers its back. Its pattern was then repeated in a wider cell. Its cell has 76 Ti, 76 N, 19 H and 19 O, and one adsorbate on one side, which is 0.68 per nm².", "search": "The learned potential PET-MAD with D3 and another learned potential proposed poses from 240 starts and 64 further moves. DFT took a few steps in 14 trials, and went on to relax 4. The search was for the whole molecule, and didn't look for its reactions, whose products may lie much lower. A further search with PET-MAD, from 80 more starts, let the molecule's ligands slip on its metal, and DFT's trials include its best whole poses. Starts were put in contact, so a barrier may lie between the gas and a structure here.", "known_errors": "This sort of face wasn't checked against measurements. On others r²SCAN+rVV10 mostly bound small adsorbates too strongly, with mean errors of 23% for atoms, radicals and CO on bare metals, 31% for other molecules there and 41% on bare conducting compounds. Against the RPA on its own structures, on Cu, Ru, Mo and TiN, r²SCAN+rVV10 bound molecules more strongly by 0.42 eV on average (44%, in 38 cases), and atoms and radicals by 0.45 eV (12%, in 17). rev-vdW-DF2 did so by 21% and 13%. In 70 random cases, two searches that were at least as thorough as this one differed by over 0.05 eV in five (by up to 1.2 eV, or about 50%), and in a sixth only one of them found a minimum with the molecule whole. So a lower structure is missed in a few per cent or more. In 25 cases, 1.3 to 2 times the area moved the energy by 0.02 eV on average (1%), and 0.19 at most. On ten metallic faces two more held layers moved CO's and O's energies by 0.06 eV on average (2%), and by 0.13 at most.", "notes": ["The full, ordered layer is an idealised ending."], "adsorption_energy_eV": {"r²SCAN+rVV10": -1.22, "rev-vdW-DF2": -1.03, "vdW-DF2": -1.1}, "agreement": "The 3 functionals agree on the sign. They span 0.19 eV, or 16% of r²SCAN+rVV10's value.", "log10_of_the_desorption_rate_per_s": {"about": "Only an estimate, which takes the binding energy for the barrier. Its prefactor of 1e16 per second is assumed, and could be off by two or three powers of ten. Each 0.1 eV of error in the energy is about another, and r²SCAN+rVV10 mostly binds too strongly, so the true rate is probably higher, and may lie outside the range. A reaction may come first.", "150 °C": {"r²SCAN+rVV10": 1, "range_over_the_functionals": [1, 4]}, "300 °C": {"r²SCAN+rVV10": 5, "range_over_the_functionals": [5, 7]}}, "in_r²SCAN+rVV10": {"geometry": {"about": "A bond here is a distance within 0.4 Å of the sum of two covalent radii, or 0.3 Å with H.", "binding": "No atom of it is within bonding distance of the surface, and it has no ordinary hydrogen bond.", "pair_that_comes_nearest_to_a_bond_ang": {"adsorbate H to surface Ti": 3.23}, "height_of_its_lowest_C_over_the_outermost_N_ang": 2.76, "its_most_changed_bonds_free_and_adsorbed_ang": {"Co–Co": [[2.445, 2.584]], "Co–C": [[1.966, 2.002], [1.965, 2.0], [1.94, 1.967], [1.944, 1.964]], "C–C": [[1.342, 1.328], [1.536, 1.538], [1.536, 1.537], [1.5, 1.501]]}, "largest_move_in_the_slab_but_for_H_ang": {"Ti": 0.02}, "shortest_distance_to_its_periodic_images_ang": 5.65}, "parts_of_the_energy_eV": {"straining_the_slab": 0.04, "straining_the_adsorbate": 0.12, "between_its_periodic_images_without_the_slab": -0.02, "joining_the_two_in_those_shapes": -1.36}, "rVV10's_term_within_the_whole_eV": -0.78, "bader_charges_e": {"net_on_the_adsorbate's_atoms": -0.44}, "dipole_of_the_free_adsorbate_debye": 2.81, "work_function_clean_and_covered_eV": [2.49, 3.87], "d_band_centre_of_the_clean_site_from_the_fermi_level_eV": {"Ti": 1.08}, "moments_muB": {"free_adsorbate": 0.0, "clean_slab": 0.0, "slab_with_the_adsorbate": 0.46, "of_which_on_the_adsorbate_by_hirshfeld": 0.47}, "other_relaxed_structures": [{"binding": "No atom of it is within bonding distance of the surface, and it has no ordinary hydrogen bond.", "spin": "Unlike the main structure, this one was calculated without spin, and wasn't tested for a magnetic state.", "energy_from_the_same_zero_eV": -1.15}, {"binding": "No atom of it is within bonding distance of the surface. It accepts 1 hydrogen bond.", "spin": "Unlike the main structure, this one was calculated without spin, and wasn't tested for a magnetic state.", "energy_from_the_same_zero_eV": -1.14}], "structure": {"about": "In Å, from the slab's nearest atom, with z along the outward normal.", "cell_ang": [[13.02, 0.0, 0.0], [-6.51, 11.276, 0.0], [0.0, 0.0, 34.0]], "adsorbate": ["C -3.47 -3.16 2.69", "C -2.93 -1.83 3.24", "C -3.71 -0.67 2.59", "C -3.12 -1.79 4.75", "C -1.49 -1.71 2.85", "C -0.72 -1.65 1.76", "Co 0.14 -2.86 3.05", "C 0.16 -3.10 4.81", "O 0.18 -3.27 5.94", "C 1.81 -2.91 2.48", "O 2.89 -2.96 2.08", "C -0.41 -4.42 2.46", "O -0.73 -5.45 2.06", "Co -0.09 -0.29 3.02", "C -0.93 1.14 2.45", "O -1.44 2.10 2.06", "C -0.09 -0.04 4.78", "O -0.09 0.14 5.92", "C 1.54 0.07 2.44", "O 2.59 0.32 2.04", "H -4.55 -3.23 2.87", "H -2.99 -4.01 3.18", "H -3.29 -3.25 1.61", "H -3.54 -0.64 1.51", "H -4.78 -0.80 2.77", "H -3.40 0.28 3.01", "H -2.58 -2.60 5.24", "H -2.76 -0.84 5.16", "H -4.18 -1.89 5.00", "H -0.75 -1.67 0.68"], "nearest_atoms_of_the_slab": ["H 0.00 0.00 0.00", "H -2.56 -1.91 0.00", "H 0.36 -3.16 0.00", "H -5.24 -0.71 0.01", "H -4.89 -3.67 0.01", "H -0.44 2.86 0.00", "N -0.07 -0.10 -1.01", "N 0.28 -3.09 -1.01", "N -2.48 -1.89 -1.01", "H -2.79 1.12 0.01", "H 3.03 -4.24 0.01", "H 2.35 1.64 0.00", "H 0.59 -6.05 0.01", "H -2.10 -4.90 0.01", "H 2.71 -1.30 0.01", "N -5.21 -0.71 -1.00", "N -4.87 -3.67 -1.00", "N -2.81 1.08 -1.00", "H 5.03 0.48 0.01", "Ti 0.95 -1.49 -2.06", "Ti -1.79 -0.30 -2.06", "Ti -1.44 -3.28 -2.06", "H 5.37 -2.49 0.01", "H -3.14 4.03 0.01", "N -2.13 -4.86 -1.00", "H -1.77 -7.81 0.01", "N -0.41 2.86 -1.01", "N 2.32 1.67 -1.01"]}}, "as_the_other_functionals_relaxed_it": {"rev-vdW-DF2": {"lattice_longer_by_percent": 0.1, "distance_from_its_H_to_H_ang": 1.98}, "vdW-DF2": {"lattice_longer_by_percent": 2.5, "distance_from_its_H_to_H_ang": 2.03}}, "orbital_levels_from_the_vacuum_eV": {"about": "An empty level within 1.2 eV of the vacuum is left out.", "r²SCAN+rVV10": {"free_adsorbate": {"highest_filled": -6.08, "lowest_empty": -3.33}}}, "runs_below": "They are those on the slab with its adsorbate, and any that ran out of memory. The references' had like inputs, and are left out with their warnings. The first steps were stopped after six on purpose, which the DFT code can call a failure.", "run_times": ["relaxations with a learned potential, and not DFT (220 atoms): 63 s on one shared H100.", "search for poses with the learned potential PET-MAD-S 1.6.0 and D3, 2 runs (220 atoms): 3,076 to 3,642 s each on 16 vCPUs (AMD EPYC).", "run in the DFT code that needed more memory, 8 runs: 219 to 655 s each on 8 vCPUs (AMD EPYC, Intel Xeon).", "r²SCAN+rVV10 first steps from several poses in the DFT code, 4 runs (220 atoms): 962 to 3,185 s each on 16 vCPUs (AMD EPYC, Intel Xeon).", "r²SCAN+rVV10 relaxation, 4 runs (220 atoms): 151 to 822 s each on 16 vCPUs (AMD EPYC).", "r²SCAN+rVV10 single point, 2 runs (220 atoms): 1,495 to 2,605 s each on 60 vCPUs (AMD EPYC).", "run in the DFT code that needed more memory, 2 runs: 270 to 581 s each on 16 vCPUs (AMD EPYC).", "r²SCAN+rVV10 relaxation (220 atoms): 2,041 s on 32 vCPUs (Intel Xeon).", "r²SCAN+rVV10 single point, 3 runs (220 atoms): 339 to 537 s each on 32 vCPUs (AMD EPYC).", "rev-vdW-DF2 relaxation (220 atoms): 1,319 s on 16 vCPUs (Intel Xeon).", "rev-vdW-DF2 single point (220 atoms): 1,471 s on 60 vCPUs (Intel Xeon).", "vdW-DF2 relaxation (220 atoms): 1,488 s on 32 vCPUs (Intel Xeon).", "vdW-DF2 single point (220 atoms): 2,562 s on 60 vCPUs (Intel Xeon)."]}